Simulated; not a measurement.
{"formula": "Ba6Bi2Al12O27", "space_group": "R3", "property": "spin–orbit splittings at the band edges", "method": {"name": "r²SCAN with spin–orbit coupling", "program": "dft", "known_error": "In our tests on 11 semiconductors with no atom heavier than tellurium, r²SCAN's split-off energies were typically 5% under the measured ones (in Carrier and Wei, arXiv:cond-mat/0403409), while its gaps are usually too narrow, and its spin splittings have had only one test against measurement (Sakano et al., arXiv:1205.3005)."}, "notes": ["The bands, and so the gap, were made self-consistent with spin–orbit coupling, with no atom moved.", "Coordinates of k are in the reciprocal axes of the conventional cell.", "The remaining notes are on the crystal's structure and ground state.", "With spin–orbit coupling a gap in r²SCAN is usually too narrow, so it needn't be nearer the real one than the gap without."], "caution": "The crystal's structure or ground state is in some doubt; see the notes after the results.", "structure": {"cell": {"a": 18.241, "c": 7.383}, "sites": [["Ba", "9b", 0.0808, 0.517, 0], ["Ba", "9b", 0.1878, 0.7721, 0.8231], ["Bi", "3a", 0, 0, 0.0215], ["Bi", "3a", 0, 0, 0.432], ["Al", "9b", 0.0163, 0.2772, 0.9434], ["Al", "9b", 0.0719, 0.682, 0.2079], ["Al", "9b", 0.0798, 0.885, 0.7808], ["Al", "9b", 0.1918, 0.0792, 0.7097], ["O", "9b", 0.015, 0.7242, 0.3131], ["O", "9b", 0.0243, 0.1422, 0.6389], ["O", "9b", 0.0551, 0.3754, 0.837], ["O", "9b", 0.0615, 0.592, 0.3146], ["O", "9b", 0.0816, 0.5127, 0.6184], ["O", "9b", 0.089, 0.0041, 0.2302], ["O", "9b", 0.137, 0.3969, 0.5049], ["O", "9b", 0.1441, 0.1211, 0.8584], ["O", "9b", 0.181, 0.7594, 0.2011]], "relaxed_in": "r²SCAN", "starting_structure": "a guess, made by putting other elements into another crystal's structure, and relaxing or resizing it with learned potentials"}, "values": {"r²SCAN_gap_without_the_coupling_eV": 3.96, "r²SCAN_gap_with_the_coupling_eV": 3.39, "valence_top_at": "Γ", "conduction_bottom_at": "near zone-boundary point k = (1, 0, 0)", "valence_spin_splitting_meV": 0, "valence_spin_splitting_coefficient_α_eV_Å": "under 0.05", "conduction_spin_splitting_meV": 36, "conduction_spin_splitting_coefficient_α_eV_Å": 0.19}, "ground_state": {"method": "r²SCAN", "program": "dft", "energy_above_hull_meV_per_atom": 0, "magnetic_order": "none"}, "notes_on_the_results": {"notes": ["Without the coupling, neither edge is a threefold level that lies clear of the other bands, so no split-off energy is given.", "Spins at the valence edge: the band's two branches lie within 1 meV of each other. Near Γ they have no splitting that is linear in k, or one with a coefficient under 0.05 eV Å. The fit gives about 0.005, which is too small to be resolved here.", "Spins at the conduction edge: the band's two branches lie 36 meV apart. The edge lies 0.199 Å⁻¹ from the zone-boundary point k = (0.5, 0.5, 0), where time reversal makes them meet, and 22 meV lower than the band there. Near that point they part by 2αk, with a linear coefficient α of 0.19 eV Å roughly along [1 −1 3] and next to nothing across it. The spins keep mostly to one axis, along [0 0 1]. Their component along it makes up 100% of their squared length, with each direction of k weighted by its splitting squared. Rashba's pattern makes up 31% of the spins' squared length, with the same weights.", "The remaining notes are on the crystal's structure and ground state.", "The ground state's band edges weren't searched for again with spin–orbit coupling, so its gap with that may be too wide.", "Without spin–orbit coupling, a wide gap in r²SCAN of an oxide of Bi is typically within about 10% of the measured edge of absorption."]}, "run_times": {"this_property": ["r²SCAN+SOC single point with band energies (47 atoms, 3×3×3 k-mesh, with a search for the band edges over many further k-points): 2.9 min on 16 vCPUs (AMD EPYC)."]}}